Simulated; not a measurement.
{"formula": "SrCuSb", "space_group": "P6_3/mmc", "property": "point defect", "of": {"defect": "Cu on Sr's site"}, "method": {"name": "HSE06 supercell at one k-point, with the atoms held where r²SCAN+rVV10 left them after a search in PBEsol, and corrected for its size", "program": "VASP 6.6.1, with our DFT code for the band gap and the permittivities, and pydefect 0.10.1 for the correction", "known_error": "This sort of defect wasn't checked systematically, but donors' levels deeper than 0.1 eV were 0.3 eV from measured ones on average, and anion vacancies' 0.5 eV; those tests had no host whose gap r²SCAN closes."}, "notes": ["VASP then ran HSE06 on two of the defect's structures and on the perfect cell, with the atoms held. Those are the states that were stable in r²SCAN or might become so, with any other spin that lay lowest in PBEsol but that neither of the two could hold, and the hybrid hasn't tested any other charge. The valence-band top is the perfect cell's highest level, moved by r²SCAN's step from its k-point to the true top, and the gap of 0.4 eV is HSE06's by our DFT code. Spin–orbit coupling is left out, and may narrow that gap by up to a few tenths of an eV.", "Where Cu has a partly filled d or f shell, its levels are less sure, since its structures and spins come from semilocal functionals, and a hybrid too can misplace such a shell.", "A shallow level's depth isn't the hybrid's own, since the model takes its mass and permittivity from the study in r²SCAN."], "caution": "Some of these results are doubtful; see the notes after them.", "values": {"host_band_gap_eV": 0.4, "stable_charges": [0, -1], "transition_levels": [{"charges": "0/-1", "above_valence_band_eV": 0.0, "below_conduction_band_eV": 0.4, "kind": "shallow acceptor"}]}, "structure": {"cell": {"a": 4.494, "c": 8.806}, "sites": [["Sr", "2a", 0, 0, 0], ["Cu", "2c", "1/3", "2/3", 0.25], ["Sb", "2d", "1/3", "2/3", 0.75]], "relaxed_in": "r²SCAN+rVV10", "starting_structure": "a calculated one from the Materials Project"}, "ground_state": {"method": "r²SCAN+rVV10", "program": "our DFT code", "energy_above_hull_meV_per_atom": 0, "magnetic_order": "none"}, "notes_on_the_results": {"notes": ["Charges from +1 to −3 were calculated, in a supercell of 48 atoms whose images lie 11.8 Å apart. There, at one mean-value k-point, away from Γ, VASP relaxed 17 defect structures with PBEsol, and then, with r²SCAN+rVV10, the best at each charge that the defect held. A relaxation stops, often at its first step in the second functional, once it is predicted to gain under 4 meV more in the first or 8 meV in the second, and that gain is counted. One that runs out of steps may have up to 50 meV left. The size correction (after Kumagai and Oba) uses a static permittivity of 16.2 to 18.4 by axis. That permittivity may not be converged.", "As the Fermi level rises through the gap, the defect's charge goes from 0 to −1. (0/−1) is shallow: no deeper state of its hole was found, and a hydrogen-like model with a calculated band mass of 0.18 free-electron masses binds it by under 0.01 eV. No positive state was found to be stable in the gap.", "Counting from the valence-band top, the study from r²SCAN+rVV10's energies, in the same gap, has (0/−1) shallow, under 0.01 eV from the valence-band top by a hydrogen-like model.", "At a charge of −1, it has 2 Cu at 2.55 Å, 2 Sb at 2.59 Å and 3 Sr at 3.04 to 3.93 Å, where Sr had 6 Cu at 3.40 Å, 6 Sb at 3.40 Å and 8 Sr at 4.40 to 4.49 Å (of which 5 Sr are now 4.65 to 5.99 Å away, 4 Cu are now 3.75 to 4.59 Å away and 4 Sb are now 3.73 to 4.64 Å away), and lies 1.6 Å off the site.", "In HSE06 some of the charge is in a band at a charge of 0, so that state is left out.", "These further numbers aren't settled. A state at a charge of 0 isn't counted, since some of the charge is in a band. If it is counted, then by HSE06's own states, at 0 and −1, (0/−1) lies 0.31 eV inside the valence band. The energy of so spread a hole depends on the cell. At its one k-point, the perfect crystal's highest filled level lies 0.59 eV below the valence-band top, and the hole gains up to 0.11 eV by exchange with itself.", "With so narrow a gap in r²SCAN the bands are far from parabolic, so the band mass is rough, and so is a shallow level's depth. Only the nearest neighbours are listed, so longer bonds may be left out.", "In r²SCAN+rVV10 the crystal's bands meet or nearly do, so its step to the valence-band top is rough.", "The remaining notes are on the crystal's structure and ground state.", "In r²SCAN+rVV10, a gap as narrow as this crystal's is often half the real one, or less.", "Spin–orbit coupling takes the ground state's density of states at the Fermi level from 0.00 to 0.09 per eV per atom."]}, "run_times": {"this_property": ["Our DFT code, r²SCAN single point, 2 runs (6 atoms): 6 s (75 k-points) and 8 s (405 k-points) on 4 vCPUs (AMD EPYC).", "Our DFT code, r²SCAN single point with band energies, 4 runs (6 atoms, 196 k-points): from 8 s (bands at 12 k-points) to 12 s (bands at 77 k-points) on 4 vCPUs (AMD EPYC), summing to 36 s.", "Our DFT code, HSE06 single point with band energies, 2 runs (6 atoms, 108 k-points): 23 s (bands at 1 k-point) and 45 s (bands at 3 k-points) on 16 vCPUs (AMD EPYC).", "Our DFT code, r²SCAN DFPT Γ-point phonons, permittivity and Born charges with their ground state (6 atoms, 405 k-points, 1,372-point k-mesh for the density and further k-points of its own for the field's response): 2.2 min on 16 vCPUs (AMD EPYC).", "pydefect, finite-size charge corrections, 16 runs: 2 to 3 s each on 4 vCPUs, summing to 33 s.", "Its runs, timed or not, include those on the perfect crystal, and the semilocal search for the defect's structures."]}}